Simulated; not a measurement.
{"formula": "Ba2IrO5", "space_group": "Pnma", "property": "band gap", "method": {"name": "HSE06, without phonons or spin–orbit coupling", "program": "dft", "known_error": "In our one test on a magnet of a 4d or 5d metal HSE06's gap was about 2 eV wider than the measured one, and in 44 magnetic insulators of 3d metals it missed by 0.7 eV on average."}, "notes": ["Spin–orbit coupling, which is left out, may change this gap.", "Coordinates of k are in the reciprocal axes of the conventional cell.", "The remaining notes are on the crystal's structure and ground state.", "The magnetic orders were compared without spin–orbit coupling, which is strong on Ir, and can change which is lowest.", "r²SCAN can choose the wrong magnetic order, or give one to a crystal that really has none."], "caution": "The crystal's structure or ground state is in some doubt; see the notes after the results.", "values": {"band_gap_eV": 2.01, "gap_type": "indirect", "valence_top_at": "zone-boundary point k = (0.5, 0, 0)", "conduction_bottom_at": "zone-boundary point k = (0, 0.5, 0.5)", "least_direct_gap_eV": 2.08, "least_direct_gap_at": "zone-boundary point k = (0, 0.5, 0.5)", "band_gap_with_spin_orbit_eV": null}, "structure": {"cell": {"a": 7.348, "b": 5.684, "c": 11.553}, "sites": [["Ba", "4c", 0.0165, 0.25, 0.2128], ["Ba", "4c", 0.3358, 0.25, 0.9202], ["Ir", "4c", 0.3307, 0.25, 0.5637], ["O", "4a", 0, 0, 0], ["O", "4c", 0.2077, 0.25, 0.4127], ["O", "4c", 0.4752, 0.25, 0.6985], ["O", "8d", 0.1803, 0.0092, 0.6182]], "relaxed_in": "r²SCAN", "starting_structure": "a calculated one from the Alexandria database"}, "ground_state": {"method": "r²SCAN", "program": "dft", "energy_above_hull_meV_per_atom": 0, "band_gap_eV": 0.84, "band_gap_with_spin_orbit_eV": 0.63, "magnetic_order": "antiferromagnetic"}, "notes_on_the_results": {"notes": ["HSE06 with spin–orbit coupling isn't set up here for magnets. The change that the coupling makes in r²SCAN would leave a gap of 1.81 eV, but what it does to this partly filled shell there needn't hold in HSE06.", "The remaining notes are on the crystal's structure and ground state.", "The ground state's band edges weren't searched for again with spin–orbit coupling, so its gap with that may be too wide."]}, "run_times": {"this_property": ["HSE06 single point with band energies (32 atoms, 18 k-points, bands at 5 k-points, spin-polarised): 2.1 min on 16 vCPUs (AMD EPYC)."]}}